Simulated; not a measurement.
{"formula": "CaMgNiH4", "space_group": "P2_13", "property": "orbital make-up of the electronic states", "method": {"name": "r²SCAN, with Löwdin's projections of the states", "program": "our DFT code", "known_error": "In our tests on 61 crystals, our DFT code and VASP agreed within 0.05 eV on a centre and 1 point on a share nine times in ten, but another choice of orbitals often changes a share by 10 to 60% of itself, and typically moves a centre by 0.1 eV, or by 0.3 for an early metal's d and 0.7 for a metal's p."}, "notes": ["Our DFT code projects the states on free atoms' orbitals, made orthogonal by Löwdin's method, and our own script averages over energy, so counts and shares are approximate.", "A shell's centre is the mean energy of the middle 80% of its filled states, over all its element's atoms, and its marks are the means around their 10% and 90% points. Its count includes its share of the bonds, so a formally empty shell has one too.", "Energies are from the valence-band top, and states are counted down to −12 eV. A shell may have gaps between its marks, so its centre is a mean and needn't be a level. Weight in a distant band can pull a mark far out, and the centre too.", "The shares of the highest filled and the lowest empty state are means over any states that are degenerate with them. Those within 0.3 eV can differ, since a flatter band nearby can outweigh that state.", "The rest of the states lies in shells that aren't named, such as most elements' outer s, or in no orbital, as between the atoms. At the lowest empty state it is so large that the named shells are a poor description. Most metals' empty p shells aren't projected on, so their neighbours' counts and shares take in part of that weight.", "The empty d shell of Ca is projected on for the shares, and not for the counts.", "The d shell of Ca is wide enough to take in part of the neighbours' states, so its weight in the filled states can be too high.", "The remaining notes are on the crystal's structure and ground state.", "The gap in r²SCAN is typically 20 to 30% too narrow, by our tests."], "structure": {"cell": {"a": 6.697}, "sites": [["Ca", "4a", 0.3212, 0.3212, 0.3212], ["Mg", "4a", 0.6643, 0.6643, 0.6643], ["Ni", "4a", 0.0461, 0.0461, 0.0461], ["H", "4a", 0.9103, 0.9103, 0.9103], ["H", "12b", 0.0483, 0.561, 0.2407]], "relaxed_in": "r²SCAN", "starting_structure": "a calculated one from the Materials Project"}, "values": {"filled_shells": {"Ni 3d": {"electrons_per_atom": 9.1, "centre_eV": -1.35, "lower_mark_eV": -3.7, "upper_mark_eV": -0.3}, "H 1s": {"electrons_per_atom": 1.5, "centre_eV": -4.7, "lower_mark_eV": -7.0, "upper_mark_eV": -1.6}}, "shares_within_0.3_eV_of_the_valence_band_top_percent": {"Ni 3d": 64, "H 1s": 19, "Ca 3d": 9, "the rest": 8}, "shares_within_0.3_eV_of_the_conduction_band_bottom_percent": {"Ca 3d": 52, "Ni 3d": 10, "H 1s": 4, "the rest": 34}, "shares_of_the_highest_filled_state_percent": {"Ni 3d": 59, "H 1s": 26, "Ca 3d": 7, "the rest": 9}, "shares_of_the_lowest_empty_state_percent": {"Ca 3d": 40, "Ni 3d": 11, "H 1s": 6, "the rest": 43}}, "ground_state": {"method": "r²SCAN", "program": "our DFT code", "energy_above_hull_meV_per_atom": 0, "magnetic_order": "none"}, "run_times": {"this_property": ["Our DFT code, r²SCAN single point with density of states, 2 runs (28 atoms, 4×4×4 k-mesh, 9×9×9 k-mesh for the density of states): 25 to 29 s each on 16 vCPUs (AMD EPYC).", "Of these, the runs added for the analysis of the shells (methods run: r²SCAN) used 6.7 vCPU-minutes.", "Of these, the runs added for the analysis of the band edges (methods run: r²SCAN) used 7.7 vCPU-minutes.", "A calculation may also rest on runs that weren't added for it."]}}